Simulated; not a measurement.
{"formula": "GeO2", "space_group": "P4_2/mnm", "property": "point defect", "of": {"defect": "S on O's site"}, "method": {"name": "HSE06 supercell at one k-point, with the atoms relaxed from where r²SCAN left them after a search in PBEsol, and corrected for its size, with r²SCAN's changes of energy in a larger supercell of 234 atoms", "program": "VASP 6.6.1, with our DFT code for the band gap and the permittivities, and pydefect 0.10.1 for the correction", "known_error": "This sort of defect wasn't checked systematically, but donors' levels deeper than 0.1 eV were 0.3 eV from measured ones on average, and anion vacancies' 0.5 eV; those tests had no larger supercell and no relaxation in the hybrid."}, "notes": ["Charges from +2 to −2 were calculated, in a supercell of 96 atoms whose images lie 10.5 Å apart. There, at one mean-value k-point, away from Γ, VASP relaxed 18 defect structures with PBEsol, and then, with r²SCAN, the best at each charge that the defect held. A relaxation stops, often at its first step in the second functional, once it is predicted to gain under 4 meV more in the first or 8 meV in the second, and that gain is counted. One that runs out of steps may have up to 50 meV left. The size correction (after Kumagai and Oba) uses a static permittivity of 10.4 to 14.1 by axis.", "An electron that might trap itself beside it wasn't sought. Only the nearest neighbours are listed, so longer bonds may be left out.", "The remaining notes are on the crystal's structure and ground state.", "The gap in r²SCAN is typically 20 to 30% too narrow, by our tests."], "caution": "Some of these results are doubtful; see the notes after them.", "values": {"host_band_gap_eV": 3.76, "stable_charges": [2, 1, 0], "transition_levels": [{"charges": "+2/+1", "above_valence_band_eV": 0.92, "below_conduction_band_eV": 2.84}, {"charges": "+1/0", "above_valence_band_eV": 1.29, "below_conduction_band_eV": 2.46}], "capture_of_a_carrier": {"charge_before": 1, "captures": "electron", "zero_phonon_line_eV": 2.46, "relaxation_energy_eV": 0.89, "mean_phonon_energy_meV": 77, "huang_rhys_factor": 11.6, "classical_barrier_to_nonradiative_capture_eV": 0.69, "emission_peak_if_radiative_eV": 1.57, "emission_width_at_300_K_eV": 0.65}}, "structure": {"cell": {"a": 4.411, "c": 2.87}, "sites": [["Ge", "2a", 0, 0, 0], ["O", "4f", 0.306, 0.306, 0]], "relaxed_in": "r²SCAN", "starting_structure": "a measured one from the Crystallography Open Database"}, "ground_state": {"method": "r²SCAN", "program": "our DFT code", "energy_above_hull_meV_per_atom": 0, "magnetic_order": "none"}, "notes_on_the_results": {"notes": ["VASP then relaxed the perfect cell and three of the defect's structures in HSE06, on the same lattice. The perfect cell's atoms hardly moved. The valence-band top is the perfect cell's highest level, moved by r²SCAN's step from its k-point to the true top. The gap of 3.76 eV is HSE06's by our DFT code on r²SCAN's structure, plus the 0.02 eV by which relaxing widened it at the cell's k-point.", "With r²SCAN, VASP also relaxed the states that are stable or nearly so in a larger supercell, of 234 atoms whose images lie 13.5 Å apart, and corrected them likewise. That changed their energies by −0.10 eV at +2, −0.06 eV at +1 and −0.11 eV at 0. HSE06 wasn't run in that cell, and its energies at those charges are given the same changes.", "As the Fermi level rises through the gap, the defect's charge goes from +2 to +1, then 0. (+2/+1) lies 0.92 eV above the valence-band top and 2.84 eV below the conduction-band bottom. (+1/0) lies 1.29 eV above the valence-band top and 2.46 eV below the conduction-band bottom. No negative state was found to be stable in the gap.", "Counting from the valence-band top, the study from r²SCAN's energies, in HSE06's gap of 3.74 eV on r²SCAN's structure, has (+2/+1) at 0.62 eV; (+1/0) at 1.48 eV.", "At a charge of 0, it has 3 Ge at 2.10 Å, where O had 3 Ge at 1.88 to 1.91 Å. At a charge of +1, with one unpaired electron and 64% of the atoms' spin on one S, it has 3 Ge at 2.16 Å and 1 O at 2.59 Å, where O had 3 Ge at 1.88 to 1.91 Å and 1 O at 2.41 Å. At a charge of +2, it has 1 O at 1.64 Å, where O had 3 Ge at 1.88 to 1.91 Å, and lies 0.6 Å off the site.", "The defect's own relaxation in HSE06 gained 0.05 eV at +2, 0.01 eV at +1 and 0.01 eV at 0.", "At a charge of +1 the defect can capture an electron from the conduction-band bottom, which frees 2.46 eV. The atoms then move, by 1.3 amu^½ Å in mass-weighted distance, and give 0.89 eV to phonons, so the emission peaks at 1.57 eV. Of that relaxation, 0.36 eV is the correction for the cell's size, mostly for the ions' polarisation beyond it. The motion and its forces are only those within the cell. By the forces that set off that motion, the phonons' mean energy is 77 meV, and so the Huang–Rhys factor is 12. That makes the band 0.62 eV wide at half its height in the cold, and 0.65 eV at 300 K. The two states' parabolas cross 0.69 eV up, which is the classical barrier to capture without light. Any error in HSE06's gap passes into these energies. Stiff modes rule the phonons' mean energy, so the Huang–Rhys factor is a lower bound. In our one test, HSE06 put the emission of C in GaN 0.6 eV too low.", "HSE06 often makes so wide a gap too narrow, by a few tenths of an eV or, in the widest, by over 2 eV, so levels may lie further from one edge or both than is given, and one just inside the true gap may be missed."]}, "run_times": {"this_property": ["Our DFT code, r²SCAN single point (6 atoms, 160 k-points): 4 s on 4 vCPUs (AMD EPYC).", "Our DFT code, HSE06 single point (6 atoms, 200 k-points): 10 s on 16 vCPUs (AMD EPYC).", "Our DFT code, r²SCAN single point with band energies (6 atoms, 490 k-points, bands at 4 k-points): 6 s on 4 vCPUs (AMD EPYC).", "Our DFT code, r²SCAN DFPT Γ-point phonons, permittivity and Born charges with their ground state (6 atoms, 250 k-points, 250-point k-mesh for the density and further k-points of its own for the field's response): 24 s on 4 vCPUs (AMD EPYC).", "pydefect, finite-size charge corrections, 24 runs: 2 to 3 s each on 4 vCPUs (AMD EPYC), summing to 60 s.", "Its runs, timed or not, include those on the perfect crystal, and the semilocal search for the defect's structures."]}}